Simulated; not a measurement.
{"formula": "SiC", "space_group": "P6_3mc", "property": "thermal expansion", "method": {"name": "the quasi-harmonic approximation to first order (Grüneisen's relation), by finite displacements in r²SCAN", "program": "The DFT code for the forces and stresses, with our own scripts for the phonons and their sums", "known_error": "In our test of r²SCAN on 31 insulators without moments, mostly simple and all bonded in three dimensions, the mean coefficient near 300 K was typically 9% from the measured one, and nine in ten were within 20%, while the seven whose axes were compared, all uniaxial, were typically 1 × 10⁻⁶/K off along an axis and 4 at worst, which a crystal that expands more may exceed."}, "notes": ["The phonons are frozen waves at 4 special wavevectors, in supercells of up to 64 atoms, with the crystal pulled and pushed by up to 0.8%.", "The modes and the stiffness are kept as at 0 K, so above 300 K a real crystal's coefficient usually rises further than these do.", "The full quasi-harmonic approximation, which lets the crystal soften as it swells and here, as a simplification, takes each frequency as a straight line in the strain, tends to overshoot in insulators.", "The listed modes are at the volume of 0 K, and their Grüneisen parameters are for pressure from all sides. A single mode's is less sure than a group's, above all at a low frequency.", "Left out are defects, melting and other changes of phase, and any anharmonicity beyond the modes' shift with strain.", "A mean coefficient is over the directions, and at one temperature unless a range is named. The bulk moduli are Reuss's bound. Those at 0 and 300 K are the static lattice's at those temperatures' volumes, so they have only the softening that comes from swelling. The modes are grouped by frequency, and their Grüneisen parameters are weighted by heat capacity. Those, the thermal pressures and any compliances are at the volume of 0 K with zero-point motion, and the mean coefficient is the thermal pressure over three times the modulus there.", "Wavevectors q are in the reciprocal axes of the conventional cell.", "The remaining notes are on the crystal's structure and ground state.", "The gap in r²SCAN is typically 20 to 30% too narrow, by our tests."], "caution": "The crystal's structure or ground state is in some doubt; see the notes after the results.", "structure": {"cell": {"a": 3.079, "c": 20.137}, "sites": [["Si", "2a", 0, 0, 0], ["Si", "2b", "1/3", "2/3", 0.1249], ["Si", "2b", "1/3", "2/3", 0.3751], ["Si", "2b", "1/3", "2/3", 0.75], ["C", "2a", 0, 0, 0.0938], ["C", "2b", "1/3", "2/3", 0.2186], ["C", "2b", "1/3", "2/3", 0.4688], ["C", "2b", "1/3", "2/3", 0.844]], "relaxed_in": "r²SCAN", "starting_structure": "a measured one from the Crystallography Open Database"}, "values": {"mean_linear_expansion_at_300_K_1e-6_per_K": 2.4, "expansion_by_axis_at_300_K_1e-6_per_K": {"a": 2.4, "b": 2.4, "c": 2.5}, "thermal_pressure_by_axis_at_300_K_MPa_per_K": {"a": 1.6, "b": 1.6, "c": 1.6}, "compliances_at_0_K_per_TPa": {"S11 + S12": 1.64, "S13": -0.14, "S33": 1.8}, "mean_linear_expansion_by_temperature_1e-6_per_K": {"100 K": 0.2, "200 K": 1.2, "300 K": 2.4, "400 K": 3.3, "500 K": 3.9, "700 K": 4.6, "1000 K": 5.0, "1300 K": 5.2}, "mean_linear_expansion_from_300_to_1000_K_1e-6_per_K": 4.2, "fully_quasi_harmonic_expansion_at_300_K_1e-6_per_K": 2.4, "mean_gruneisen_parameter_at_300_K": 0.75, "mean_frequency_by_third_of_the_modes_cm-1": {"lowest": 328, "middle": 639, "highest": 825}, "gruneisen_parameter_by_third_of_the_modes": {"lowest": 0.4, "middle": 1.1, "highest": 1.2}, "part_of_mean_expansion_by_third_of_the_modes_1e-6_per_K": {"lowest": 0.6, "middle": 1.0, "highest": 0.8}, "thermal_pressure_at_300_K_MPa_per_K": 1.6, "zero_point_swelling_percent_of_volume": 0.8, "volume_at_300_K_Å3_per_atom": 10.42, "density_at_300_K_g_per_cm3": 3.19, "static_bulk_modulus_GPa": 228, "bulk_modulus_at_0_K_GPa": 222, "bulk_modulus_at_300_K_GPa": 221, "heat_capacity_at_constant_pressure_at_300_K_J_per_K_mol_atoms": 13.4, "specific_heat_at_300_K_J_per_g_K": 0.671, "calculated_wavevectors": [{"at": "A", "percent_of_zone": 6.2, "modes_as_cm-1_and_gruneisen_parameter": [[60, 0.3], [60, 0.3], [60, 0.3], [60, 0.3], [109, 1.1], [109, 1.1], [164, 0.2], [164, 0.2], [164, 0.2], [164, 0.2], [234, 0.07], [234, 0.07], [234, 0.07], [234, 0.07], [268, -0.01], [268, -0.01], [268, -0.01], [268, -0.01], [315, 1.11], [315, 1.11], [485, 1.06], [485, 1.06], [596, 1.0], [596, 1.0], [762, 1.31], [762, 1.31], [762, 1.31], [762, 1.31], [771, 1.25], [771, 1.25], [771, 1.25], [771, 1.25], [782, 1.19], [782, 1.19], [782, 1.19], [782, 1.19], [791, 1.13], [791, 1.13], [791, 1.13], [791, 1.13], [846, 1.12], [846, 1.12], [895, 1.09], [895, 1.09], [939, 1.08], [939, 1.08], [963, 1.07], [963, 1.07]]}, {"at": "q = (1/4, 0, 1/2)", "percent_of_zone": 37.5, "modes_as_cm-1_and_gruneisen_parameter": [[213, 0.21], [213, 0.21], [219, 0.29], [219, 0.29], [264, 0.29], [264, 0.29], [287, 0.49], [287, 0.49], [311, 0.25], [311, 0.25], [336, 0.19], [336, 0.19], [371, 0.85], [371, 0.85], [376, 0.73], [376, 0.73], [430, 0.65], [430, 0.65], [438, 0.97], [438, 0.97], [491, 0.99], [491, 0.99], [544, 0.96], [544, 0.96], [753, 1.38], [753, 1.38], [762, 1.34], [762, 1.34], [765, 1.3], [765, 1.3], [771, 1.28], [771, 1.28], [771, 1.28], [771, 1.28], [775, 1.26], [775, 1.26], [779, 1.23], [779, 1.23], [783, 1.26], [783, 1.26], [857, 1.18], [857, 1.18], [881, 1.11], [881, 1.11], [913, 1.08], [913, 1.08], [931, 1.08], [931, 1.08]]}, {"at": "L", "percent_of_zone": 18.8, "modes_as_cm-1_and_gruneisen_parameter": [[278, 0.01], [278, 0.01], [297, 0.14], [297, 0.14], [317, 0.17], [317, 0.17], [355, 0.22], [355, 0.22], [355, 0.33], [355, 0.33], [374, 0.21], [374, 0.21], [398, 0.44], [398, 0.44], [415, 0.5], [415, 0.5], [559, 0.98], [559, 0.98], [564, 0.91], [564, 0.91], [607, 0.97], [607, 0.97], [623, 0.86], [623, 0.86], [754, 1.43], [754, 1.43], [754, 1.39], [754, 1.39], [758, 1.42], [758, 1.42], [761, 1.36], [761, 1.36], [761, 1.35], [761, 1.35], [764, 1.31], [764, 1.31], [767, 1.33], [767, 1.33], [781, 1.27], [781, 1.27], [833, 1.17], [833, 1.17], [840, 1.15], [840, 1.15], [853, 1.16], [853, 1.16], [854, 1.15], [854, 1.15]]}, {"at": "q = (1/4, 1/4, 1/2)", "percent_of_zone": 37.5, "modes_as_cm-1_and_gruneisen_parameter": [[310, 0.16], [310, 0.16], [326, 0.24], [326, 0.24], [359, 0.29], [359, 0.29], [386, 0.55], [386, 0.55], [398, 0.55], [398, 0.55], [404, 0.54], [404, 0.54], [436, 0.56], [436, 0.56], [461, 0.49], [461, 0.49], [496, 0.99], [496, 0.99], [535, 0.95], [535, 0.95], [544, 0.95], [544, 0.95], [557, 0.93], [557, 0.93], [737, 1.34], [737, 1.34], [748, 1.37], [748, 1.37], [754, 1.37], [754, 1.37], [757, 1.36], [757, 1.36], [765, 1.37], [765, 1.37], [768, 1.36], [768, 1.36], [777, 1.3], [777, 1.3], [799, 1.29], [799, 1.29], [846, 1.22], [846, 1.22], [853, 1.2], [853, 1.2], [862, 1.15], [862, 1.15], [873, 1.13], [873, 1.13]]}]}, "measured": ["Measured on SiC (phase not stated): Grüneisen parameter 0.76 (high-temperature value, thermal expansion).", "Measured on SiC (phase not stated): Grüneisen parameter 0.76 (300 K).", "Measured on SiC (β (cubic), F-43m): bulk modulus 224 GPa.", "Measured on SiC (β (3C), F-43m): bulk modulus 225 GPa (298 K, from elastic constants).", "Measured on SiC (3C zinc blende, F-43m): bulk modulus 237 GPa (powder XRD in diamond anvil cell).", "Measured on SiC (α (2H), P63mc): density 3.18 g/cm³ (single crystal, whiskers).", "Measured on SiC (6H, P63mc): density 3210 kg/m³ (300 K).", "Measured on SiC (moissanite (hexagonal), P63mc): density 3.2 g/cm³.", "Measured on SiC (phase not stated): heat capacity 26.8 J/(mol K) (298 K).", "Measured on SiC (alpha, P63mc): heat capacity 27.6 J/(mol K) (300 K).", "Measured on SiC (phase not stated): heat capacity 26.8 J/(mol K) (ceramic, 298 K, sintered).", "Measured on SiC (phase not stated): linear thermal expansion coefficient 4.2 10⁻⁶/K (ceramic, sintered).", "Measured on SiC (6H, P63mc): linear thermal expansion coefficient 4.2 10⁻⁶/K (in the basal plane, 273 to 696 K).", "Measured on SiC (α, P63mc): linear thermal expansion coefficient 4.7 10⁻⁶/K (along c).", "Measured on SiC (α, P63mc): linear thermal expansion coefficient 4.3 10⁻⁶/K (particles).", "Measured on SiC (6H, P63mc): linear thermal expansion coefficient 4.3 10⁻⁶/K (in the basal plane).", "Measured on SiC (6H, P63mc): linear thermal expansion coefficient 4.7 10⁻⁶/K (along c).", "Measured on SiC (hexagonal, P63mc): linear thermal expansion coefficient 4.3 10⁻⁶/K.", "Measured on SiC (6H, P63mc): linear thermal expansion coefficient 4.2 10⁻⁶/K (in the basal plane).", "Measured: volume 10.34 Å³/atom (8-layer polytype, diffraction)."], "ground_state": {"method": "r²SCAN", "program": "dft", "energy_above_hull_meV_per_atom": 0, "magnetic_order": "none"}, "notes_on_the_results": {"notes": ["As a check, a set that samples the zone more coarsely (2 special wavevectors, in supercells of up to 64 atoms) gives a mean coefficient of 2.5 × 10⁻⁶/K and a mean Grüneisen parameter of 0.77. Along an axis the two sets' coefficients differ by up to 0.1 × 10⁻⁶/K. Both sets were chosen by the learned potentials PET-OMAD and PET-MAD, which give 2.5 and 2.7 × 10⁻⁶/K for the mean coefficient, on structures that the potentials relaxed and DFT didn't.", "In the coarser set of wavevectors, the Grüneisen parameters of the groups of modes differ by up to 0.05, and their mean frequencies by up to 3%.", "Modes with a negative Grüneisen parameter cancel under 1% of what the rest adds to the mean coefficient. In the coarser set that share is 0%.", "In DFT the crystal has no imaginary mode at the wavevectors that were calculated for these numbers, near the volume that zero-point motion gives it. It is stable throughout the zone in the learned potentials PET-OMAD, PET-MAD and PET-OMat, on structures that the potentials relaxed and DFT didn't.", "A separate calculation of its harmonic spectrum, by frozen waves, found no imaginary mode at its own wavevectors.", "The remaining notes are on the crystal's structure and ground state.", "One structure of this formula that might lie lower, SiC (a second form in space group R3m, with 98 atoms in its primitive cell), went uncalculated, so the energy above the hull may be too low."]}, "run_times": {"this_property": ["The learned potential PET-OMAD, relaxation, and quasi-harmonic phonons in supercells (16-atom unit cell): 4.8 min on 4 vCPUs (AMD EPYC).", "The learned potential PET-MAD, relaxation, and quasi-harmonic phonons in supercells (16-atom unit cell): 6.7 min on 4 vCPUs (AMD EPYC).", "The learned potential PET-OMat, relaxation, and quasi-harmonic phonons in supercells (16-atom unit cell): 4.8 min on 4 vCPUs (AMD EPYC).", "r²SCAN single point, 24 runs (16 atoms, 200 k-points): 9 to 15 s each on 4 vCPUs (AMD EPYC), summing to 4.6 min.", "r²SCAN single point, 324 runs: from 9 s (32 atoms, 80 k-points) to 50 s (64 atoms, 48 k-points) on 16 vCPUs (AMD EPYC), summing to 2.3 h.", "Together these used 37 vCPU-hours."]}}